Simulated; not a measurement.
{"formula": "VRh4Ga3", "space_group": "P4/mmm", "property": "magnetic ordering temperature, exchange couplings and magnons", "method": {"name": "r²SCAN linear response, with a classical Monte Carlo", "program": "The DFT code and UppASD 6.0.2"}, "notes": ["The spins are turned slightly, with all the electrons free to relax, and the energy is mapped on E = −Σ J e·e over pairs of unit vectors, so a positive J favours parallel spins.", "The model leaves out anisotropy, which can hold a collinear order against a small gain.", "The Curie–Weiss temperature is much rougher than an ordering temperature, and can have the wrong sign where couplings compete.", "A coupling's neighbours are the number of such pairs that an atom of its first site has, on average.", "The remaining notes are on the crystal's structure and ground state.", "r²SCAN can give a metal moments that are too large, or that the real one lacks, and can choose the wrong order."], "caution": "Some of these results are doubtful; see the notes after them.", "structure": {"cell": {"a": 4.24, "c": 6.073}, "sites": [["V", "1a", 0, 0, 0], ["Rh", "4i", 0, 0.5, 0.2558], ["Ga", "1b", 0, 0, 0.5], ["Ga", "1c", 0.5, 0.5, 0], ["Ga", "1d", 0.5, 0.5, 0.5]], "relaxed_in": "r²SCAN", "starting_structure": "a calculated one from the Alexandria database"}, "values": {"neel_temperature_K": null, "mean_field_temperature_K": null, "curie_weiss_temperature_K": -9.8, "model_keeps_the_order": false, "magnon_bandwidth_meV": null, "mean_spins_with_what_they_induce_μB": {"V": 2.17}, "chief_couplings": [{"pair": "V–V", "distance_Å": 4.24, "neighbours": 4, "spins": "opposed", "J_meV": -3.64}, {"pair": "V–V", "distance_Å": 6.0, "neighbours": 4, "spins": "parallel", "J_meV": 1.03}, {"pair": "V–V", "distance_Å": 6.07, "neighbours": 2, "spins": "opposed", "J_meV": 2.14}, {"pair": "V–V", "distance_Å": 7.41, "neighbours": 8, "spins": "parallel", "J_meV": 0.37}, {"pair": "V–V", "distance_Å": 8.48, "neighbours": 4, "spins": "parallel", "J_meV": 0.55}, {"pair": "V–V", "distance_Å": 8.53, "neighbours": 8, "spins": "opposed", "J_meV": -0.26}]}, "ground_state": {"method": "r²SCAN", "program": "dft", "energy_above_hull_meV_per_atom": 10, "magnetic_order": "antiferromagnetic"}, "notes_on_the_results": {"notes": ["In this calculation it is a metal.", "All of one atom's couplings add up to: V +19.2 meV. In such a sum each counts as positive where it favours this order. The model fades them out between 12 and 24 Å, and each sum is of the faded ones, though the chief couplings are given whole. In the model, parallel spins lie 11 meV per spin above this order, with the structure held.", "Cooled in UppASD, the model ends in a spiral or canted state, 1.7 meV per spin below this order. That gain is 14.8% of the cooled state's energy. In that state the V–V pairs at 6.07 Å that are opposed in this order have a mean cosine of +0.22, and the V–V pairs at 7.41 Å that are parallel in this order have a mean cosine of −0.22.", "In a classical Monte Carlo (UppASD) the cooled state orders at 63 K, against 87 K in mean field. Since that state isn't the collinear order that was calculated, neither of its temperatures is given as a value. Couplings from small turns may not hold so far from the calculated order, so they suggest only that turning some spins would lower it.", "The response is on a k-mesh of 432 points, with a smearing of 0.1 eV.", "A metal's distant couplings converge slowly. In our test on 142 metals of up to 16 atoms, by the force theorem, a k-mesh 1.5 times as fine, with the couplings faded out by 36 Å, changed the mean-field temperature by a median 1%. It changed those stiffnesses and magnon speeds that we would give as values by a median 3%, and one in ten by over 14%, and it reversed the order's stability against small turns in 9 of the metals."]}, "run_times": {"this_property": ["r²SCAN single point (16 atoms, 75 k-points, spin-polarised, light settings): 11 s on 4 vCPUs (AMD EPYC).", "r²SCAN single point with exchange couplings (16 atoms, 432 k-points, spin-polarised): 4.2 min on 16 vCPUs (Intel Xeon).", "UppASD, classical Heisenberg Monte Carlo temperature scan with the model's ground state (2 spins and 522 couplings per cell, supercells of some thousands of spins): 9.4 min on 2 vCPUs (AMD EPYC).", "Together these used 88 vCPU-minutes."]}}